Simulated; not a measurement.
{"molecule": "IrFCl", "what": "How chlorofluoroiridium ionises, takes up an electron and breaks into ions, in the gas", "formula": "ClFIr", "about": "Each species is calculated as one molecule in vacuum, in its lowest form found. Molecules are chosen to fill series, and some have never been made.", "series": ["The ions of MFCl, in the gas", "The ions of IrClX, in the gas", "The ions of IrFX, in the gas", "The ions of IrFₙCl, in the gas", "The ions of IrF₂₋ₙClₙ, in the gas", "The ions of IrFClₙ, in the gas", "Ions by the loss of F from MFCl, in the gas", "Ions by the loss of X from IrClX, in the gas", "Ions by the loss of F from IrFX, in the gas", "Ions by the loss of F from IrFₙCl, in the gas", "Ions by the loss of F from IrFClₙ, in the gas", "Ions by the loss of Cl from MFCl, in the gas", "Ions by the loss of Cl from IrClX, in the gas", "Ions by the loss of X from IrFX, in the gas", "Ions by the loss of Cl from IrFₙCl, in the gas", "Ions by the loss of Cl from IrFClₙ, in the gas"], "method": {"program": "PySCF 2.15.1, with density fitting. Our own code converges most of its orbitals, by direct minimisation, moves the atoms, and does some of its sums in a faster order.", "structures": "Relaxed in ωB97X-D3(BJ) and def2-TZVP (def2-SVP on C and H past 12 atoms), with core potentials beyond Kr, and with diffuse s and p functions for an anion. Differences of its forces gave the harmonic vibrations. Hirshfeld's charges and spins rest on spherical, spin-restricted Hartree–Fock atoms in their ground configurations, with fractional fillings.", "search": "A neutral's shapes, conformers and spins were searched with the learned potential OrbMol-v2, and then with DFT. Each ion was relaxed in its likely spins, first in def2-SVP, from the neutral's structure, from forms that the potential proposed and, with up to 8 atoms, from stretched and bent ones. It's the lowest form that any start reached, even if its bonds changed. Other isomers weren't searched for, and may lie lower.", "energies": "Differences of single points on those structures, with all electrons and scalar relativity (X2C), in x2c-TZVPPall with diffuse s, p and d functions (on H, x2c-TZVPall with a diffuse s). Each electronic state is the lowest found in ωB97X-D3(BJ), and the other methods start from it. Open shells are unrestricted, and so is a singlet where that was found to lower it. The main method is ωB97M-V, whose VV10 term is added after convergence, and B2GP-PLYP is a double hybrid. Each species has the spin that is lowest in ωB97M-V, unless all three other functionals put another lower. PBE0, and r²SCAN more so, tend to spread a hole or an extra electron too widely, which makes such ions too stable. An anion counts only if it holds its electron, in ωB97M-V and at its own structure, since the energy of one that doesn't depends on the basis.", "CCSD(T)": "On BHandHLYP's determinant of the same state, in x2c-QZVPPall with diffuse s to f functions (on H, x2c-TZVPPall with diffuse s and p). The empty orbitals are cut to the natural ones with fillings over about 10⁻⁴, and MP2 adds the rest. The valence is correlated, with the outer core of groups 1 to 12 and the filled d shell of groups 13 and 14. It isn't extrapolated to a complete basis.", "shared_terms": "Every method's value includes the same spin–orbit shift, from two-component X2C with Boettger's screening, in a split-valence basis, with 30% exact and 70% non-collinear Slater exchange, whose spin part is scaled where a transition metal's spin would otherwise change. In tests that scaling itself lowered a state by up to 0.14 eV (2% of an ionisation energy), and which states had it isn't recorded. The shift can also miss much of a degenerate level's lowering, which matters most in small radicals of heavy metals. Adiabatic values and thresholds are for 0 K, with the same unscaled zero-point energies. Vertical ones have none. An affinity is positive where the anion lies below the neutral.", "neutrals_whose_search_was_refined_in_PBE0-D3(BJ)_in_dft": ["IrCl", "IrF"]}, "checks_against_measurements": ["On 24 measured vertical ionisation energies of transition metals' compounds (d⁰ and d¹⁰ halides and oxides, metallocenes and two carbonyls), ωB97M-V is off by a mean of 0.22 eV (2.3%), which passes the limit of 5% that was set beforehand, as do its trends. It had no case like this one, so this counts as unchecked.", "On 23 measured adiabatic ionisation energies of transition metals' compounds (small oxides, carbonyls, Cp compounds and three monofluorides), ωB97M-V is off by a mean of 0.22 eV (2.9%), which passes the limit of 5% that was set beforehand, as do its trends. It had no case like this one, so this counts as unchecked.", "On 36 measured adiabatic electron affinities of transition metals' compounds (mostly oxides and carbonyls, with only two halides), ωB97M-V is off by a mean of 0.20 eV (9.8%), which passes the limit of 12% that was set beforehand, as do its trends. It had no case like this one, so this counts as unchecked.", "On 14 measured vertical detachment energies (two thirds of them of metal halides' closed-shell anions), ωB97M-V is off by a mean of 0.13 eV (2.7%), but that is too few to judge. It gave no value for 1 more. Its mean signed error is -2.0%, and its largest is 0.22 eV. Its differences between related molecules are 17% off, and 5 of the 5 that are clearly not zero have the right sign. The other methods' mean errors are PBE0-D3(BJ) 11.1% on 14, r²SCAN-D4 15.0% on 14, B2GP-PLYP-D3(BJ) 5.4% on 14, CCSD(T) 1.2% on 14.", "On 16 measured thresholds of dissociative ionisation (of halomethanes, three hydrides and three carbonyls), ωB97M-V is off by a mean of 0.25 eV (2.1%), which passes the limit of 3% that was set beforehand, as do its trends. It had no case like this one, so this counts as unchecked.", "Vertical affinities and the other thresholds have no check of their own."], "check_of_the_search": "120 of these molecules, of up to 25 atoms, were drawn at random and calculated again from other starts, with twice the search. Of 63 main-group ones, 59 kept their ionisation energies and adiabatic affinity within 0.05 eV (about 0.5% of an ionisation energy), and in 1 a value changed by over 0.2 eV or only one search found the ion. Of 57 with a transition metal, 54 kept their ionisation energies and adiabatic affinity within 0.05 eV (about 0.5% of an ionisation energy), and in none a value changed by over 0.2 eV or only one search found the ion.", "check_in_a_second_code": "Psi4 1.11 repeated ωB97M-V's single points for 56 small molecules drawn at random, from its own first guess and with no search for the electronic state. Of 99 adiabatic ionisation energies and affinities, 88 agree within 0.02 eV (about 0.2% of an ionisation energy, or 1% of an affinity), and 9 differ by over 0.1 eV. In 8 of those Psi4's total energies are the higher, as they would be if it stopped in a higher state. The median difference is 0.3 meV. ", "doubts": ["Some of these results are doubtful; see the notes after them."], "ionisation": {"vertical_ionisation_energy": {"eV": {"ωB97M-V": 10.33, "PBE0-D3(BJ)": 10.07, "r²SCAN-D4": 10.01, "B2GP-PLYP-D3(BJ)": 10.2, "CCSD(T)": 10.24}, "agreement": "They agree on its sign, and span 0.32 eV (3% of ωB97M-V's).", "of_which_eV": {"spin–orbit": 0.0}}, "adiabatic_ionisation_energy": {"eV": {"ωB97M-V": 10.28, "PBE0-D3(BJ)": 10.02, "r²SCAN-D4": 9.97, "B2GP-PLYP-D3(BJ)": 10.16, "CCSD(T)": 10.21}, "agreement": "They agree on its sign, and span 0.31 eV (3% of ωB97M-V's).", "of_which_eV": {"zero-point": 0.01, "spin–orbit": 0.0}}, "the_ion's_relaxation_from_the_neutral's_structure_in_ωB97M-V_eV": -0.05, "the_orbital_that_is_emptied_in_ωB97M-V": {"percent_on": {"Ir 5d": 48, "Ir 6s": 46}, "rms_radius_Å": 1.4, "without_that_electron_it_is_a": "quintet"}}, "attachment": {"vertical_electron_affinity": {"eV": {"ωB97M-V": 2.65, "PBE0-D3(BJ)": 2.65, "r²SCAN-D4": 2.59, "B2GP-PLYP-D3(BJ)": 2.75, "CCSD(T)": 2.78}, "agreement": "They agree on its sign, and span 0.19 eV (7% of ωB97M-V's).", "of_which_eV": {"spin–orbit": -0.21}}, "adiabatic_electron_affinity": {"eV": {"ωB97M-V": 2.77, "PBE0-D3(BJ)": 2.73, "r²SCAN-D4": 2.68, "B2GP-PLYP-D3(BJ)": 2.84, "CCSD(T)": 2.86}, "agreement": "They agree on its sign, and span 0.18 eV (6% of ωB97M-V's).", "of_which_eV": {"zero-point": 0.01, "spin–orbit": -0.14}}, "anion's_vertical_detachment_energy": {"eV": {"ωB97M-V": 2.87, "PBE0-D3(BJ)": 2.86, "r²SCAN-D4": 2.8, "B2GP-PLYP-D3(BJ)": 2.96, "CCSD(T)": 2.96}, "agreement": "They agree on its sign, and span 0.16 eV (6% of ωB97M-V's).", "of_which_eV": {"spin–orbit": -0.15}}, "the_ion's_relaxation_from_the_neutral's_structure_in_ωB97M-V_eV": -0.05, "the_extra_electron's_orbital_in_the_relaxed_anion_in_ωB97M-V": {"percent_on": {"Ir 5d": 97}, "rms_radius_Å": 1.1, "without_that_electron_it_is_a": "quartet"}}, "breaking": {"a_threshold_is": "The least energy that an electron has to bring, for two parts at rest in their lowest forms. An ion can appear later than that, since no barrier or rate of breaking is calculated, and attachment happens only at the molecule's resonances, which aren't calculated either. A negative threshold means that the step gives out energy. To break a bond into neutrals or an ion pair, an electron usually has to excite the molecule first, which can take several eV more than the energy given. Only the breaks that are listed were calculated, and another, such as one within a ligand or the loss of H2 or HX, may need less.", "breaks": [{"parts": [{"species": "IrCl", "name": "iridium monochloride", "spins": {"IrCl": "triplet", "IrCl⁺": "quartet", "IrCl⁻": "quartet"}, "in_ωB97M-V_eV": {"adiabatic ionisation energy": 9.02, "adiabatic electron affinity": 1.75}}, {"species": "F", "name": "fluorine atom", "spins": {"F": "doublet", "F⁺": "triplet", "F⁻": "singlet"}, "in_ωB97M-V_eV": {"adiabatic ionisation energy": 17.43, "adiabatic electron affinity": 3.34}}], "thresholds": [{"bond dissociation energy at 0 K": "IrFCl → IrCl + F", "eV": {"ωB97M-V": 4.62, "PBE0-D3(BJ)": 4.6, "r²SCAN-D4": 4.88, "B2GP-PLYP-D3(BJ)": 4.59, "CCSD(T)": 4.69}, "agreement": "They agree on its sign, and span 0.29 eV (6% of ωB97M-V's).", "of_which_eV": {"zero-point": -0.06, "spin–orbit": -0.19}}, {"dissociative ionisation": "e⁻ + IrFCl → IrCl⁺ + F + 2 e⁻", "eV": {"ωB97M-V": 13.65, "PBE0-D3(BJ)": 13.56, "r²SCAN-D4": 13.93, "B2GP-PLYP-D3(BJ)": 13.68, "CCSD(T)": 13.72}, "agreement": "They agree on its sign, and span 0.37 eV (3% of ωB97M-V's).", "of_which_eV": {"zero-point": -0.05, "spin–orbit": -0.22}, "dissociation_energy_of_IrFCl⁺_into_these_in_ωB97M-V_eV": 3.36}, {"dissociative ionisation": "e⁻ + IrFCl → IrCl + F⁺ + 2 e⁻", "eV": {"ωB97M-V": 22.05, "PBE0-D3(BJ)": 22.03, "r²SCAN-D4": 22.4, "B2GP-PLYP-D3(BJ)": 21.96, "CCSD(T)": 22.01}, "agreement": "They agree on its sign, and span 0.44 eV (2% of ωB97M-V's).", "of_which_eV": {"zero-point": -0.06, "spin–orbit": -0.19}, "dissociation_energy_of_IrFCl⁺_into_these_in_ωB97M-V_eV": 11.77}, {"dissociative attachment": "e⁻ + IrFCl → IrCl⁻ + F", "eV": {"ωB97M-V": 2.87, "PBE0-D3(BJ)": 2.76, "r²SCAN-D4": 2.93, "B2GP-PLYP-D3(BJ)": 2.71, "CCSD(T)": 2.69}, "agreement": "They agree on its sign, and span 0.24 eV (8% of ωB97M-V's).", "of_which_eV": {"zero-point": -0.06, "spin–orbit": -0.03}, "dissociation_energy_of_IrFCl⁻_into_these_in_ωB97M-V_eV": 5.64}, {"dissociative attachment": "e⁻ + IrFCl → IrCl + F⁻", "eV": {"ωB97M-V": 1.29, "PBE0-D3(BJ)": 1.38, "r²SCAN-D4": 1.59, "B2GP-PLYP-D3(BJ)": 1.23, "CCSD(T)": 1.34}, "agreement": "They agree on its sign, and span 0.36 eV (28% of ωB97M-V's).", "of_which_eV": {"zero-point": -0.06, "spin–orbit": -0.19}, "dissociation_energy_of_IrFCl⁻_into_these_in_ωB97M-V_eV": 4.06}, {"ion pair": "e⁻ + IrFCl → IrCl⁺ + F⁻ + e⁻", "eV": {"ωB97M-V": 10.31, "PBE0-D3(BJ)": 10.34, "r²SCAN-D4": 10.64, "B2GP-PLYP-D3(BJ)": 10.32, "CCSD(T)": 10.37}, "agreement": "They agree on its sign, and span 0.33 eV (3% of ωB97M-V's).", "of_which_eV": {"zero-point": -0.05, "spin–orbit": -0.21}}]}, {"parts": [{"species": "IrF", "name": "iridium monofluoride", "spins": {"IrF": "triplet", "IrF⁺": "quartet", "IrF⁻": "quartet"}, "in_ωB97M-V_eV": {"adiabatic ionisation energy": 9.34, "adiabatic electron affinity": 1.61}}, {"species": "Cl", "name": "chlorine atom", "spins": {"Cl": "doublet", "Cl⁺": "triplet", "Cl⁻": "singlet"}, "in_ωB97M-V_eV": {"adiabatic ionisation energy": 12.99, "adiabatic electron affinity": 3.59}}], "thresholds": [{"bond dissociation energy at 0 K": "IrFCl → IrF + Cl", "eV": {"ωB97M-V": 4.06, "PBE0-D3(BJ)": 4.15, "r²SCAN-D4": 4.27, "B2GP-PLYP-D3(BJ)": 4.06, "CCSD(T)": 4.12}, "agreement": "They agree on its sign, and span 0.21 eV (5% of ωB97M-V's).", "of_which_eV": {"zero-point": -0.04, "spin–orbit": -0.39}}, {"dissociative ionisation": "e⁻ + IrFCl → IrF⁺ + Cl + 2 e⁻", "eV": {"ωB97M-V": 13.4, "PBE0-D3(BJ)": 13.49, "r²SCAN-D4": 13.76, "B2GP-PLYP-D3(BJ)": 13.48, "CCSD(T)": 13.49}, "agreement": "They agree on its sign, and span 0.36 eV (3% of ωB97M-V's).", "of_which_eV": {"zero-point": -0.04, "spin–orbit": -0.27}, "dissociation_energy_of_IrFCl⁺_into_these_in_ωB97M-V_eV": 3.11}, {"dissociative ionisation": "e⁻ + IrFCl → IrF + Cl⁺ + 2 e⁻", "eV": {"ωB97M-V": 17.04, "PBE0-D3(BJ)": 17.12, "r²SCAN-D4": 17.3, "B2GP-PLYP-D3(BJ)": 16.94, "CCSD(T)": 17.02}, "agreement": "They agree on its sign, and span 0.36 eV (2% of ωB97M-V's).", "of_which_eV": {"zero-point": -0.04, "spin–orbit": -0.36}, "dissociation_energy_of_IrFCl⁺_into_these_in_ωB97M-V_eV": 6.76}, {"dissociative attachment": "e⁻ + IrFCl → IrF⁻ + Cl", "eV": {"ωB97M-V": 2.45, "PBE0-D3(BJ)": 2.42, "r²SCAN-D4": 2.49, "B2GP-PLYP-D3(BJ)": 2.3, "CCSD(T)": 2.21}, "agreement": "They agree on its sign, and span 0.28 eV (11% of ωB97M-V's).", "of_which_eV": {"zero-point": -0.05, "spin–orbit": 0.0}, "dissociation_energy_of_IrFCl⁻_into_these_in_ωB97M-V_eV": 5.22}, {"dissociative attachment": "e⁻ + IrFCl → IrF + Cl⁻", "eV": {"ωB97M-V": 0.47, "PBE0-D3(BJ)": 0.63, "r²SCAN-D4": 0.7, "B2GP-PLYP-D3(BJ)": 0.55, "CCSD(T)": 0.59}, "agreement": "They agree on its sign, and span 0.23 eV (49% of ωB97M-V's).", "of_which_eV": {"zero-point": -0.04, "spin–orbit": -0.35}, "dissociation_energy_of_IrFCl⁻_into_these_in_ωB97M-V_eV": 3.24}, {"ion pair": "e⁻ + IrFCl → IrF⁺ + Cl⁻ + e⁻", "eV": {"ωB97M-V": 9.81, "PBE0-D3(BJ)": 9.97, "r²SCAN-D4": 10.19, "B2GP-PLYP-D3(BJ)": 9.97, "CCSD(T)": 9.97}, "agreement": "They agree on its sign, and span 0.38 eV (4% of ωB97M-V's).", "of_which_eV": {"zero-point": -0.04, "spin–orbit": -0.23}}]}], "notes": ["In ωB97M-V the lowest dissociative ionisation here is e⁻ + IrFCl → IrF⁺ + Cl + 2 e⁻, at 13.40 eV. It's the lowest in the other methods too.", "In ωB97M-V the lowest dissociative attachment here is e⁻ + IrFCl → IrF + Cl⁻, at 0.47 eV. It's the lowest in the other methods too."]}, "structures": [{"species": "IrFCl", "spin": "quartet", "⟨S²⟩_in_ωB97M-V": 3.76, "spins_relaxed": ["doublet", "quartet"], "electronic_energies_of_other_low_spins_over_this_one_eV": {"doublet": {"ωB97M-V": 0.49, "PBE0-D3(BJ)": 0.46, "r²SCAN-D4": 0.53, "B2GP-PLYP-D3(BJ)": 0.55, "note": "This is a mixture of spins (⟨S²⟩ is 1.76 in ωB97M-V), so the pure doublet's gap may differ much."}}, "starts_relaxed": {"by the learned potential": 18, "by DFT": 10}, "in_ωB97X-D3(BJ)": {"parts": [{"part": "Ir", "count": 1, "Hirshfeld_charge_e": 0.35, "Hirshfeld_spin": 2.48}, {"part": "F", "count": 1, "distances_Å": {"Ir–F": 1.876}, "Hirshfeld_charge_e": -0.24, "Hirshfeld_spin": 0.21}, {"part": "Cl", "count": 1, "distances_Å": {"Ir–Cl": 2.169}, "Hirshfeld_charge_e": -0.12, "Hirshfeld_spin": 0.31}], "angles_degrees": {"Cl–Ir–F": [180]}, "zero_point_energy_eV": 0.081, "harmonic_wavenumbers_cm⁻¹": "104 105 434 660", "atoms_Å": "Ir 0.000 0.000 0.000; F -1.113 -1.439 -0.458; Cl 1.281 1.671 0.520"}}, {"species": "IrFCl⁺", "spin": "quintet", "⟨S²⟩_in_ωB97M-V": 6.01, "spins_relaxed": ["singlet", "triplet", "quintet"], "electronic_energies_of_other_low_spins_over_this_one_eV": {"triplet": {"ωB97M-V": 0.25, "PBE0-D3(BJ)": 0.37, "r²SCAN-D4": 0.35, "B2GP-PLYP-D3(BJ)": 0.36, "note": "This is a mixture of spins (⟨S²⟩ is 2.20 in ωB97M-V), so the pure triplet's gap may differ much."}, "singlet": {"ωB97M-V": 0.47, "PBE0-D3(BJ)": 0.59, "r²SCAN-D4": 0.44, "B2GP-PLYP-D3(BJ)": 0.59, "note": "This is a mixture of spins (⟨S²⟩ is 1.08 in ωB97M-V), so the pure singlet's gap may differ much."}}, "starts_relaxed": {"by the learned potential": 58, "by DFT": 22}, "in_ωB97X-D3(BJ)": {"parts": [{"part": "Ir", "count": 1, "Hirshfeld_charge_e": 0.96, "Hirshfeld_spin": 3.13}, {"part": "F", "count": 1, "distances_Å": {"Ir–F": 1.832}, "Hirshfeld_charge_e": -0.12, "Hirshfeld_spin": 0.32}, {"part": "Cl", "count": 1, "distances_Å": {"Ir–Cl": 2.136}, "Hirshfeld_charge_e": 0.16, "Hirshfeld_spin": 0.56}], "angles_degrees": {"Cl–Ir–F": [180]}, "zero_point_energy_eV": 0.087, "harmonic_wavenumbers_cm⁻¹": "82 84 492 742", "atoms_Å": "Ir 0.000 0.000 0.000; F -1.222 -0.511 -1.265; Cl 1.423 0.597 1.477"}}, {"species": "IrFCl⁻", "spin": "triplet", "⟨S²⟩_in_ωB97M-V": 2.01, "spins_relaxed": ["singlet", "triplet"], "electronic_energies_of_other_low_spins_over_this_one_eV": {"singlet": {"ωB97M-V": 0.4, "PBE0-D3(BJ)": 0.39, "r²SCAN-D4": 0.39, "B2GP-PLYP-D3(BJ)": 0.42, "note": "This is a mixture of spins (⟨S²⟩ is 1.00 in ωB97M-V), so the pure singlet's gap may differ much. It's probably about twice as large."}}, "starts_relaxed": {"by the learned potential": 40, "by DFT": 14}, "in_ωB97X-D3(BJ)": {"parts": [{"part": "Ir", "count": 1, "Hirshfeld_charge_e": -0.26, "Hirshfeld_spin": 1.74}, {"part": "F", "count": 1, "distances_Å": {"Ir–F": 1.934}, "Hirshfeld_charge_e": -0.36, "Hirshfeld_spin": 0.12}, {"part": "Cl", "count": 1, "distances_Å": {"Ir–Cl": 2.248}, "Hirshfeld_charge_e": -0.38, "Hirshfeld_spin": 0.14}], "angles_degrees": {"Cl–Ir–F": [180]}, "zero_point_energy_eV": 0.07, "harmonic_wavenumbers_cm⁻¹": "128 129 344 529", "atoms_Å": "Ir 0.000 0.000 0.000; F -1.144 -1.498 -0.433; Cl 1.331 1.740 0.504"}}], "notes_on_the_results": {"doubts": ["The spin–orbit shift, which is only rough for a transition metal's ions, is 0.39 eV for IrFCl → IrF + Cl (and over 0.3 eV for 2 more thresholds).", "The doublet of IrCl⁻ lies too close to its quartet to be sure of its spin."]}, "run_times": ["search over shapes, conformers and spins, with the learned potential OrbMol-v2 (3 atoms): 12 s on 4 vCPUs (AMD EPYC).", "ωB97X-D3(BJ) relaxations of a neutral species, with its vibrations, and its single points in four functionals and with spin–orbit coupling, and its ions at that structure, its Hartree–Fock orbitals and its dipole in small fields, in PySCF, 5 runs (1 to 3 atoms): 14 to 716 s each on 4 vCPUs (AMD EPYC, Intel Xeon).", "CCSD(T) in a quadruple-zeta basis, in PySCF, 12 runs (2 to 3 atoms): 127 to 709 s each on 8 vCPUs (AMD EPYC, Intel Xeon).", "search over the ions' shapes, conformers and spins, with the learned potential OrbMol-v2 (3 atoms): 38 s on 4 vCPUs (AMD EPYC).", "ωB97X-D3(BJ) relaxations of a cation, with its vibrations, and its single points in four functionals and with spin–orbit coupling, in PySCF, 5 runs (1 to 3 atoms): 10 to 762 s each on 4 vCPUs (AMD EPYC).", "ωB97X-D3(BJ) relaxations of an anion, with its vibrations, and its single points in four functionals and with spin–orbit coupling, in PySCF, 5 runs (1 to 3 atoms): 13 to 711 s each on 4 vCPUs (AMD EPYC).", "CCSD(T) in a quadruple-zeta basis, in PySCF, 6 runs (1 atoms): 6 to 10 s each on 4 vCPUs (AMD EPYC)."]}